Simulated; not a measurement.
{"formula": "Na3Pd5F12", "space_group": "C2/m", "property": "electric field gradients and quadrupole couplings", "method": {"name": "r²SCAN", "program": "dft", "known_error": "In our tests on 74 crystals, none a known magnet or with a U, 83 quadrupole couplings lay typically 10% from the measured ones, but small ones can be far off, and in four salts with nearly degenerate d orbitals Fe's Mössbauer splittings were mostly 1.6 to 3 times too large."}, "notes": ["The gradients are for atoms at rest. Vzz is the tensor's principal value of largest size. A coupling is the size of eQVzz/h, for the isotope's tabulated quadrupole moment Q (Stone, IAEA, INDC(NDS)-0833, 2021). A site's number counts its element's sites in the structure's order.", "The gradients are those of the magnetic state, whose order, uneven filling of the orbitals or slight distortion can give a site a gradient or an asymmetry that the structure's symmetry forbids. Where it makes a site's atoms differ, the largest is given. An NQR line leaves out the hyperfine field of that order, which would split it.", "The remaining notes are on the crystal's structure and ground state.", "Without a U, r²SCAN can turn an insulating oxide or halide with moments into a metal.", "r²SCAN can give a metal moments that are too large, or that the real one lacks, and can choose the wrong order."], "caution": "Some of these results are doubtful; see the notes after them.", "structure": {"cell": {"a": 12.934, "b": 6.958, "c": 6.72, "beta": 109.87}, "sites": [["Na", "2a", 0, 0, 0], ["Na", "4h", 0, 0.2592, 0.5], ["Pd", "2b", 0, 0.5, 0], ["Pd", "4e", 0.25, 0.25, 0], ["Pd", "4i", 0.23, 0, 0.4648], ["F", "4i", 0.0686, 0, 0.3806], ["F", "4i", 0.2043, 0, 0.1529], ["F", "4i", 0.243, 0, 0.7676], ["F", "4i", 0.3901, 0, 0.5298], ["F", "8j", 0.0714, 0.293, 0.8846]], "relaxed_in": "r²SCAN", "starting_structure": "a calculated one from the Materials Project"}, "values": {"sites": {"Na1": {"Vzz_1e21_V_per_m2": -0.52, "asymmetry": 0.79, "Vzz_axis": "towards a neighbouring F", "isotope": "23Na", "quadrupole_coupling_size_MHz": 1.3, "highest_NQR_line_MHz": 0.715}, "Na2": {"Vzz_1e21_V_per_m2": 1.29, "asymmetry": 0.54, "Vzz_axis": "at 70° to its shortest bond (to F)", "isotope": "23Na", "quadrupole_coupling_size_MHz": 3.25, "highest_NQR_line_MHz": 1.7}, "Pd1": {"Vzz_1e21_V_per_m2": null}, "Pd2": {"Vzz_1e21_V_per_m2": null}, "Pd3": {"Vzz_1e21_V_per_m2": null}, "F1": {"Vzz_1e21_V_per_m2": 13.8, "asymmetry": 0.03}, "F2": {"Vzz_1e21_V_per_m2": -9.17, "asymmetry": 0.98}, "F3": {"Vzz_1e21_V_per_m2": 13.4, "asymmetry": 0.82}, "F4": {"Vzz_1e21_V_per_m2": 14.5, "asymmetry": 0.11}, "F5": {"Vzz_1e21_V_per_m2": 12.8, "asymmetry": 0.49}}}, "ground_state": {"method": "r²SCAN", "program": "dft", "energy_above_hull_meV_per_atom": 56, "magnetic_order": "ferromagnetic", "kind_of_order_is_decided_in_this_method": false}, "notes_on_the_results": {"notes": ["In 10²¹ V/m², Vzz comes out as −34.7 (asymmetry 0.00) at Pd1, −9.36 (asymmetry 0.66) at Pd2 and −24.4 (asymmetry 0.13) at Pd3. That isn't given as a value, since it's what is left of large parts that cancel, on which our codes have disagreed.", "At F1, F2, F3, F4 and F5, a coarser mesh of k-points may change the gradient by up to a quarter, or by 0.04 × 10²¹ V/m² where it is small.", "Where the asymmetry is near 1, Vzz's sign and axis say little.", "The remaining notes are on the crystal's structure and ground state.", "The magnetic order is undecided, since the lowest states are too close to rank with confidence."]}, "run_times": {"this_property": ["r²SCAN single point with electric field gradients, 2 runs (20 atoms, spin-polarised): 28 s (336 k-points) and 69 s (750 k-points) on 16 vCPUs (AMD EPYC)."]}}